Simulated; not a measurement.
{"formula": "ScMg3Co8", "space_group": "P3m1", "property": "magnetic ground state among collinear orders", "method": {"name": "r²SCAN", "program": "dft", "known_error": "On metals of V to Ni other than oxides and halides in our tests, it told rightly whether a magnet has a net moment or is an antiferromagnet in 82 of 96, made strong magnets' net moments 14% too large on average, and gave moments to 13 of 22 that have no magnetic order. Its competing phases and elements may have used any of our builds. Put on one zero, their energies agreed within 0.13 meV per atom in nine of ten, but about one magnetic run in fifty ended in another state."}, "notes": ["The moments are spins alone, and a site's is that within a sphere whose radius is about 0.4 of its atom's shortest bond.", "A label such as Mg1 counts that element's sites, in the structure's order.", "Moments that are too large can reverse the polarisation's sign, as they do in iron.", "r²SCAN puts the magnetic metals Cr, Fe and Co too low in energy beside many of their compounds, so one that has been made can seem unstable, most of all where that element is among its competing phases.", "In our tests r²SCAN made most magnetic metals' net moments too large, a few by over half. A weak moment can be several times too large, and even a large one may not be real."], "caution": "Some of these results are doubtful; see the notes after them.", "values": {"magnetic_order": "ferromagnetic", "kind_of_order_is_decided_in_this_method": true, "net_moment_μB_per_formula_unit": 12.15, "magnetisation_T": 0.88, "site_moments_μB": {"Sc": -0.41, "Mg1": -0.09, "Mg2": -0.11, "Mg3": -0.1, "Co1": 1.87, "Co2": 1.82, "Co3": 1.76, "Co4": 1.82}, "spin_polarisation_at_fermi_level_percent": -57, "list_of_orders": [{"order": "parallel spins", "energy_meV_per_magnetic_atom": 0}, {"order": "spins opposed in all of the Co1–Co3 pairs at 2.41 Å, none of the Co2–Co3 pairs at 2.43 Å, none of the Co2–Co4 pairs at 2.44 Å and none of the Co1–Co4 pairs at 2.44 Å", "energy_meV_per_magnetic_atom": 60}, {"order": "spins opposed in none of the Co1–Co3 pairs at 2.41 Å, all of the Co2–Co3 pairs at 2.43 Å, none of the Co2–Co4 pairs at 2.44 Å and none of the Co1–Co4 pairs at 2.44 Å", "energy_meV_per_magnetic_atom": 65}]}, "structure": {"cell": {"a": 4.836, "c": 7.901}, "sites": [["Sc", "1a", 0, 0, 0], ["Mg", "1a", 0, 0, 0.3782], ["Mg", "1b", "1/3", "2/3", 0.4962], ["Mg", "1b", "1/3", "2/3", 0.8678], ["Co", "1c", "2/3", "1/3", 0.4324], ["Co", "1c", "2/3", "1/3", 0.9359], ["Co", "3d", 0.4968, 0.5032, 0.1859], ["Co", "3d", 0.8355, 0.1645, 0.6847]], "relaxed_in": "r²SCAN", "starting_structure": "a calculated one from the Alexandria database"}, "ground_state": {"method": "r²SCAN", "program": "dft", "energy_above_hull_meV_per_atom": 11}, "notes_on_the_results": {"notes": ["By their coarse meshes of k-points, the list's energies can be several meV off.", "The polarisation is averaged over about 0.1 eV, and is negative since it favours the minority spin.", "The opposed moments on Sc are too small to count in the order's name, and over 0.5 μB they would make it ferrimagnetic.", "This is the lowest state found from 20 collinear starts. The list's distances and energies, per Co, are from rougher runs with fewer k-points, on the structure relaxed from parallel spins. With the two compared states relaxed and with the full k-points, the best other state lies 50 meV per Co higher. The list leaves out further states, from +66 up."]}}